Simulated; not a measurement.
{"formula": "PbCrO3", "space_group": "Pm-3m", "property": "magnetic ground state among collinear orders", "method": {"name": "r²SCAN+U (U = 1 eV on Cr)", "program": "dft", "known_error": "On oxides and halides with a U in our tests, it told rightly whether a magnet has a net moment or is an antiferromagnet in 158 of 184, missed measured ordered moments by 0.3 μB on average, and gave an order to 10 of 11 that really have none. Its competing phases and elements may have used any of our builds. Put on one zero, their energies agreed within 0.13 meV per atom in nine of ten, but about one magnetic run in fifty ended in another state."}, "notes": ["The moments are spins alone, and a site's is that within a sphere whose radius is about 0.4 of its atom's shortest bond.", "The values with spin–orbit coupling rest on a further run, with no atom moved and the spins started along c. All the others leave it out.", "The polarisation is averaged over about 0.1 eV."], "caution": "Some of these results are doubtful; see the notes after them.", "structure": {"cell": {"a": 3.854}, "sites": [["Pb", "1a", 0, 0, 0], ["Cr", "1b", 0.5, 0.5, 0.5], ["O", "3c", 0, 0.5, 0.5]], "relaxed_in": "r²SCAN+U (U = 1 eV on Cr)", "starting_structure": "a calculated one from the Materials Project"}, "values": {"magnetic_order": "ferromagnetic", "kind_of_order_is_decided_in_this_method": true, "net_moment_μB_per_formula_unit": 2.0, "magnetisation_T": 0.41, "site_moments_μB": {"Pb": -0.04, "Cr": 1.96, "O": -0.1}, "spin_polarisation_at_fermi_level_percent": 100, "whole_band_gap_of_the_insulating_spin_eV": 2.43, "with_spin_orbit": {"sizes_of_spin_moments_μB": {"Cr": 1.96}, "net_spin_moment_μB_per_formula_unit": 2.0}, "without_it_on_the_same_k_points": {"sizes_of_spin_moments_μB": {"Cr": 1.96}, "net_spin_moment_μB_per_formula_unit": 2.0}, "list_of_orders": [{"order": "parallel spins", "energy_meV_per_magnetic_atom": 0}, {"order": "spins opposed in 1/6 of the Cr–Cr pairs at 3.85 Å", "energy_meV_per_magnetic_atom": 23}, {"order": "spins opposed in 1/3 of the Cr–Cr pairs at 3.85 Å", "energy_meV_per_magnetic_atom": 42}, {"order": "spins opposed in 2/3 of the Cr–Cr pairs at 3.85 Å", "energy_meV_per_magnetic_atom": 57}, {"order": "spins opposed in all of the Cr–Cr pairs at 3.85 Å", "energy_meV_per_magnetic_atom": 103}]}, "measured": ["The measured magnetic order is antiferromagnetic, by magnetic susceptibility, on several single crystals (Chen et al., arXiv:2410.11649, 2024).", "A real order can be non-collinear, or repeat over a longer distance than any of the few arrangements that are calculated.", "Measured: ordered moment 1.9 μB (for Cr, neutron diffraction).", "Measured: ordered moment 2.1 μB (cubic perovskite, for Cr).", "Measured: ordered moment 2.2 μB (cubic perovskite, powder, for Cr, neutron diffraction)."], "ground_state": {"method": "r²SCAN+U", "program": "dft", "energy_above_hull_meV_per_atom": 137}, "notes_on_the_results": {"notes": ["By their coarse meshes of k-points, the list's energies can be several meV off.", "The pairs that O bridges at over 140° are Cr–O–Cr at 3.85 Å (180°).", "This is the lowest state found from 18 collinear starts. The list's distances and energies, per Cr, are from rougher runs with fewer k-points, on the structure relaxed from parallel spins. With the two compared states relaxed and with the full k-points, the best other state of short period (spins opposed in 1/3 of the pairs at 3.85 Å) lies 23 meV per Cr higher. An order that turns over less often, as with two layers up and two down, or unevenly, as with one spin in four, lies closer to parallel spins, at +12.3 meV per Cr with the full k-points, but isn't counted as the best other state. The list leaves out the state without moments, which lies at +1250.", "The best other state, which lay at +42 meV per Cr in the rougher runs, has relaxed into a structure that differs from the ground state's by a strain of up to 1.5%. A start with parallel spins that is relaxed from there reaches no clearly lower form.", "The Cr ions lie on a symmetry axis and, by a rough count from the net moment, may have their d level partly filled. Uniform strains that split it led to no clearly lower state, but no run started from a Jahn–Teller distortion that alternates from ion to ion. So r²SCAN+U could have missed a gap that needs such a distortion, or an order of the orbitals or charges.", "The electrons with a U may settle in several states, and this is the lowest that a search found in this cell.", "It is a half-metal, with its gap in the minority spin.", "The crystal comes out as a metal with its U, which suits insulators: a U favours moments, and an order of charges or orbitals that would open a gap can be missed."]}}